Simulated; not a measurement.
{"formula": "CuZn2", "space_group": "C2/m", "property": "electric field gradients and quadrupole couplings", "method": {"name": "r²SCAN", "program": "dft", "known_error": "In our tests on 74 crystals, 83 quadrupole couplings of various elements lay typically 10% from the measured ones, and within 25% four times in five, though small ones can be far off."}, "notes": ["The gradients are for atoms at rest. Vzz is the tensor's principal value of largest size. A coupling is the size of eQVzz/h, for the isotope's tabulated quadrupole moment Q (Stone, IAEA, INDC(NDS)-0833, 2021). A site's number counts its element's sites in the structure's order."], "caution": "Some of these results are doubtful; see the notes after them.", "structure": {"cell": {"a": 9.61, "b": 2.677, "c": 6.235, "beta": 104.64}, "sites": [["Cu", "4i", 0.0297, 0, 0.3053], ["Zn", "4i", 0.3145, 0, 0.3687], ["Zn", "4i", 0.3634, 0, 0.9695]], "relaxed_in": "r²SCAN", "starting_structure": "a calculated one from the Alexandria database"}, "values": {"sites": {"Cu": {"Vzz_1e21_V_per_m2": 0.99, "asymmetry": 0.8, "Vzz_axis": "at 45° to its shortest bond (to Zn)", "isotope": "63Cu", "quadrupole_coupling_size_MHz": 5.28, "highest_NQR_line_MHz": 2.91}, "Zn1": {"Vzz_1e21_V_per_m2": -1.11, "asymmetry": 0.34, "isotope": "67Zn", "quadrupole_coupling_size_MHz": 3.27, "highest_NQR_line_MHz": 0.959}, "Zn2": {"Vzz_1e21_V_per_m2": -0.94, "asymmetry": 0.1, "isotope": "67Zn", "quadrupole_coupling_size_MHz": 2.77, "highest_NQR_line_MHz": 0.828}}}, "ground_state": {"method": "r²SCAN", "program": "dft", "energy_above_hull_meV_per_atom": 28, "magnetic_order": "none"}, "notes_on_the_results": {"notes": ["By Löwdin's projections, Cu's d orbitals hold 9.82 electrons, and dxy + dx²−y² − (dxz + dyz)/2 − dz² is 0.00, with z along the axis of Vzz. These counts move charge from anions to cations, so they compare only between sites with like neighbours, and to about 0.03 electron. A positive imbalance makes Vzz more positive, but uneven p orbitals, which aren't counted, often outweigh it.", "At Zn1 and Zn2, a coarser mesh of k-points may change the gradient by up to a quarter, or by 0.04 × 10²¹ V/m² where it is small."]}, "run_times": {"this_property": ["r²SCAN single point with electric field gradients, 2 runs (6 atoms): 22 s (2,700 k-points) and 43 s (5,400 k-points) on 16 vCPUs (Intel Xeon).", "r²SCAN single point (6 atoms, 1,152 k-points): 56 s on 4 vCPUs (Intel Xeon).", "Together these used 21 vCPU-minutes."]}}